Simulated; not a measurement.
{"material": "amorphous Hf₀.₇Ta₀.₃O₂.₁₅ on monolayer MoS₂", "family": "amorphous insulators on monolayer channels", "design": {"channel": "MoS2", "host": "Hf", "guest": "Ta", "share": 0.3, "nitrogen": 0}, "what": "one cell of amorphous Hf₀.₇Ta₀.₃O₂.₁₅", "formula": "Hf23Ta10O71", "method": "Quenched from the melt with the learned potential PET-MAD, which also gave the vibrations, and relaxed with its cell in r²SCAN (our DFT code). The gap with vibrations is from one snapshot, so its difference from the gap at rest is noisy. A gap is at Γ. It passes over one filled level for every 20 anions, and up to as many empty ones that are spread over fewer than ten atoms. The optical permittivity is from r²SCAN in VASP.", "check_against_measurements": {"summary": "This method failed its check, against 20 barriers for holes by photoemission on MoS₂ and WS₂ of one or more layers. A change of insulator was 1.31 eV off (root mean square), where 0.5 was allowed and predicting no change gives 1.28. The values were 1.0 eV off, and the worst, one each of TiO₂ and ZnO, 2.5 eV. Three changes of channel on silica were 0.95 eV off, against 0.57. Six conduction edges by internal photoemission were from 0.4 eV too low to 1.4 eV too high. These figures are from before hydrogen was tethered to the anions in the melt. The channel's gap, which the barrier for electrons subtracts, is unchecked, as are the density, the permittivity and the bonds.", "properties": {}}, "caveats": ["By our own rule, a cell is partly crystallised if its cations' strongest Bragg peak is over half a perfect crystal's. Glassy ones have 0.15 to 0.4 of it, and some lie between.", "The hybrid's gaps of these glasses can miss those of real films by about 2 eV either way. Silica's is 9.9 eV against a measured 8.9 (Afanas'ev and Stesmans, 2000)."], "quench_ps": 13.8, "partly_crystallised": false, "density_g_cm3": 8.613, "optical_permittivity_zz": 4.187, "gap_ev": {"r2scan": 4.216, "hse06": 5.328, "dielectric_dependent_pbe0": 5.992, "dielectric_dependent_pbe0_with_vibrations": 5.441}, "cations": {"Hf": {"anions_around": 6.304, "median_bond_angstrom": 2.097}, "Ta": {"anions_around": 6.6, "median_bond_angstrom": 2.014}}, "largest_force_left_ev_angstrom": 0.042, "structure_from_learned_potential": {"lattice_angstrom": [[11.096, 0.0, 0.0], [0.0, 11.096, 0.0], [0.0, 0.0, 11.096]], "sites_fractional": [["O", 0.2018, 0.9598, 0.5778], ["O", 0.3481, 0.131, 0.607], ["Hf", 0.4257, 0.2693, 0.7211], ["O", 0.5406, 0.763, 0.3651], ["Hf", 0.1987, 0.1349, 0.4907], ["O", 0.1764, 0.3081, 0.4495], ["O", 0.2279, 0.8993, 0.3226], ["O", 0.7781, 0.3192, 0.9931], ["O", 0.5794, 0.9359, 0.2017], ["O", 0.7678, 0.5134, 0.5618], ["O", 0.511, 0.6572, 0.7568], ["O", 0.214, 0.3383, 0.1423], ["Hf", 0.8413, 0.4692, 0.385], ["O", 0.9805, 0.3517, 0.0517], ["O", 0.2416, 0.7034, 0.9611], ["Hf", 0.393, 0.0542, 0.9957], ["Hf", 0.219, 0.7708, 0.1176], ["O", 0.6889, 0.35, 0.4383], ["Ta", 0.1027, 0.8439, 0.4698], ["O", 0.0178, 0.1587, 0.1548], ["Hf", 0.808, 0.7431, 0.9354], ["O", 0.5639, 0.2835, 0.856], ["Hf", 0.0218, 0.9456, 0.9249], ["Hf", 0.5535, 0.8309, 0.7927], ["O", 0.4104, 0.9116, 0.8725], ["Ta", 0.2733, 0.3397, 0.3134], ["O", 0.8626, 0.9022, 0.016], ["O", 0.648, 0.6338, 0.9617], ["O", 0.3151, 0.3949, 0.6623], ["O", 0.5848, 0.5399, 0.2791], ["O", 0.4357, 0.2315, 0.0445], ["O", 0.7715, 0.7601, 0.7549], ["O", 0.7805, 0.1186, 0.082], ["Hf", 0.8753, 0.6492, 0.6194], ["O", 0.0807, 0.4979, 0.9261], ["O", 0.6471, 0.9594, 0.6986], ["Ta", 0.3825, 0.5521, 0.6742], ["Hf", 0.708, 0.5705, 0.133], ["O", 0.9863, 0.8069, 0.6051], ["O", 0.0392, 0.1314, 0.8989], ["O", 0.5812, 0.0658, 0.0001], ["Hf", 0.3655, 0.3951, 0.0331], ["Hf", 0.812, 0.9153, 0.6324], ["O", 0.9488, 0.573, 0.7671], ["Hf", 0.5469, 0.0403, 0.5563], ["O", 0.8552, 0.5749, 0.0141], ["O", 0.7944, 0.6244, 0.3049], ["Hf", 0.5745, 0.3574, 0.3006], ["O", 0.421, 0.5893, 0.5169], ["O", 0.4253, 0.3141, 0.3909], ["O", 0.9019, 0.9991, 0.782], ["O", 0.7229, 0.7595, 0.1411], ["Ta", 0.9141, 0.4472, 0.8955], ["Hf", 0.1215, 0.6457, 0.8437], ["O", 0.1739, 0.9313, 0.8185], ["O", 0.9718, 0.3156, 0.8079], ["O", 0.2418, 0.6367, 0.7098], ["O", 0.9967, 0.7871, 0.3572], ["O", 0.1001, 0.9104, 0.0883], ["Ta", 0.8676, 0.2575, 0.1491], ["O", 0.7764, 0.41, 0.2103], ["O", 0.9973, 0.4443, 0.3054], ["O", 0.8056, 0.945, 0.2618], ["Ta", 0.3024, 0.9856, 0.7239], ["Hf", 0.4213, 0.5978, 0.3361], ["O", 0.6547, 0.8638, 0.9427], ["O", 0.4017, 0.4869, 0.8796], ["O", 0.1903, 0.7073, 0.4668], ["O", 0.2597, 0.156, 0.3067], ["O", 0.451, 0.0151, 0.4123], ["Hf", 0.585, 0.497, 0.8652], ["O", 0.7529, 0.4486, 0.7976], ["Hf", 0.8688, 0.0604, 0.3873], ["Hf", 0.0857, 0.5985, 0.3441], ["O", 0.438, 0.9056, 0.6494], ["Hf", 0.1582, 0.0363, 0.2134], ["O", 0.3538, 0.1239, 0.8245], ["Hf", 0.4256, 0.8915, 0.2912], ["O", 0.6185, 0.2307, 0.1893], ["O", 0.2222, 0.1167, 0.0513], ["O", 0.0584, 0.041, 0.3833], ["Ta", 0.1211, 0.2512, 0.0037], ["O", 0.5362, 0.4344, 0.6871], ["O", 0.5744, 0.4274, 0.0439], ["Ta", 0.6236, 0.2385, 0.0157], ["O", 0.3631, 0.7198, 0.2214], ["O", 0.9921, 0.7688, 0.887], ["O", 0.7085, 0.0016, 0.4763], ["O", 0.3402, 0.9436, 0.1309], ["O", 0.5658, 0.2113, 0.6151], ["O", 0.1088, 0.6549, 0.1786], ["O", 0.9674, 0.5754, 0.4862], ["Hf", 0.6952, 0.36, 0.6283], ["O", 0.0988, 0.1738, 0.6404], ["O", 0.9142, 0.0489, 0.564], ["Hf", 0.7208, 0.7913, 0.3355], ["O", 0.8555, 0.2209, 0.3203], ["O", 0.2421, 0.3164, 0.9132], ["O", 0.7736, 0.7753, 0.5116], ["Ta", 0.706, 0.9523, 0.0898], ["O", 0.4022, 0.4425, 0.2094], ["O", 0.8206, 0.2367, 0.6581], ["Ta", 0.9571, 0.1593, 0.7243], ["O", 0.2492, 0.5123, 0.3521]]}, "structure_after_r2scan": {"lattice_angstrom": [[11.037, -0.035, -0.085], [-0.035, 11.351, -0.002], [-0.085, -0.002, 10.851]], "sites_fractional": [["O", 0.1912, 0.9615, 0.5724], ["O", 0.3461, 0.124, 0.6064], ["Hf", 0.4159, 0.2659, 0.7202], ["O", 0.5698, 0.7711, 0.3319], ["Hf", 0.1916, 0.143, 0.4893], ["O", 0.1935, 0.3124, 0.4467], ["O", 0.1735, 0.8925, 0.317], ["O", 0.7836, 0.327, 0.9839], ["O", 0.5394, 0.9622, 0.138], ["O", 0.7661, 0.5088, 0.5641], ["O", 0.5136, 0.6526, 0.7583], ["O", 0.2234, 0.333, 0.1331], ["Hf", 0.8426, 0.4675, 0.3916], ["O", 0.9866, 0.3555, 0.06], ["O", 0.2228, 0.7056, 0.9923], ["Hf", 0.4022, 0.0455, 0.0112], ["Hf", 0.1919, 0.7776, 0.1514], ["O", 0.692, 0.346, 0.4339], ["Ta", 0.0862, 0.8585, 0.4753], ["O", 0.0212, 0.1613, 0.1379], ["Hf", 0.8064, 0.7422, 0.9459], ["O", 0.5453, 0.297, 0.8591], ["Hf", 0.023, 0.938, 0.9163], ["Hf", 0.5523, 0.8261, 0.7911], ["O", 0.4099, 0.9083, 0.8763], ["Ta", 0.2907, 0.3295, 0.3065], ["O", 0.8565, 0.9092, 0.0043], ["O", 0.6511, 0.6285, 0.9689], ["O", 0.3143, 0.397, 0.657], ["O", 0.5947, 0.5375, 0.2838], ["O", 0.4508, 0.22, 0.0621], ["O", 0.7644, 0.7587, 0.7613], ["O", 0.7941, 0.1246, 0.0499], ["Hf", 0.8637, 0.6484, 0.627], ["O", 0.0898, 0.4923, 0.9299], ["O", 0.6439, 0.9547, 0.6992], ["Ta", 0.3821, 0.5502, 0.6764], ["Hf", 0.7181, 0.5706, 0.1386], ["O", 0.974, 0.8078, 0.613], ["O", 0.0545, 0.1174, 0.8882], ["O", 0.5962, 0.0771, 0.9584], ["Hf", 0.3769, 0.3804, 0.0258], ["Hf", 0.8095, 0.9131, 0.63], ["O", 0.9505, 0.5685, 0.7716], ["Hf", 0.5457, 0.0384, 0.5583], ["O", 0.863, 0.5705, 0.0161], ["O", 0.8109, 0.6216, 0.3065], ["Hf", 0.5864, 0.3567, 0.281], ["O", 0.4221, 0.6006, 0.5167], ["O", 0.4454, 0.299, 0.3779], ["O", 0.8974, 0.9992, 0.782], ["O", 0.7455, 0.7533, 0.1387], ["Ta", 0.9165, 0.4466, 0.9002], ["Hf", 0.1233, 0.6435, 0.8564], ["O", 0.1745, 0.9162, 0.812], ["O", 0.9907, 0.3052, 0.8327], ["O", 0.2443, 0.6338, 0.7196], ["O", 0.9263, 0.8745, 0.383], ["O", 0.0838, 0.9145, 0.0895], ["Ta", 0.8692, 0.2571, 0.1462], ["O", 0.7823, 0.4112, 0.2126], ["O", 0.0016, 0.4266, 0.3274], ["O", 0.7621, 0.9649, 0.2422], ["Ta", 0.3062, 0.9818, 0.7295], ["Hf", 0.4304, 0.5971, 0.3343], ["O", 0.6469, 0.8561, 0.9451], ["O", 0.4013, 0.492, 0.8823], ["O", 0.1584, 0.7168, 0.4732], ["O", 0.2673, 0.1542, 0.3054], ["O", 0.4548, 0.0002, 0.4072], ["Hf", 0.5861, 0.4987, 0.8655], ["O", 0.7527, 0.4491, 0.7975], ["Hf", 0.8683, 0.0529, 0.3851], ["Hf", 0.1002, 0.5685, 0.3689], ["O", 0.4329, 0.9014, 0.6464], ["Hf", 0.1534, 0.0453, 0.2056], ["O", 0.3635, 0.1147, 0.8287], ["Hf", 0.447, 0.8888, 0.2738], ["O", 0.6558, 0.2272, 0.1803], ["O", 0.228, 0.118, 0.0433], ["O", 0.0573, 0.0715, 0.3797], ["Ta", 0.1202, 0.2526, 0.9866], ["O", 0.5347, 0.4343, 0.6828], ["O", 0.5799, 0.4203, 0.0495], ["Ta", 0.6335, 0.2379, 0.0039], ["O", 0.3502, 0.7284, 0.2466], ["O", 0.9886, 0.7626, 0.8932], ["O", 0.7092, 0.0018, 0.4802], ["O", 0.3149, 0.9415, 0.1435], ["O", 0.5633, 0.2079, 0.6198], ["O", 0.0811, 0.6644, 0.2236], ["O", 0.9653, 0.5814, 0.4933], ["Hf", 0.6906, 0.3569, 0.6267], ["O", 0.0967, 0.1845, 0.6395], ["O", 0.9137, 0.0536, 0.5677], ["Hf", 0.7552, 0.7905, 0.3317], ["O", 0.8614, 0.2112, 0.3133], ["O", 0.2551, 0.3052, 0.8993], ["O", 0.7581, 0.7653, 0.5205], ["Ta", 0.7079, 0.9717, 0.0697], ["O", 0.4104, 0.4398, 0.2059], ["O", 0.8213, 0.2436, 0.674], ["Ta", 0.9575, 0.1568, 0.7265], ["O", 0.268, 0.504, 0.3549]]}, "run_times": ["r²SCAN and HSE06 on the channel in our DFT code, 2 runs (3 to 12 atoms): 8 to 30 s each on 16 vCPUs (AMD EPYC, Intel Xeon).", "melt, quench and vibrations of the glass with PET-MAD, 6 runs (104 atoms): 1,465 to 3,469 s each on 4 vCPUs (AMD EPYC, Intel Xeon).", "r²SCAN relaxation of the glass in our DFT code, 6 runs (104 atoms): 164 to 480 s each on 16 vCPUs (AMD EPYC).", "levels of the glass in our DFT code, once with HSE06 and twice with dielectric-dependent PBE0, 6 runs (104 atoms): 425 to 805 s each on 16 vCPUs (AMD EPYC, Intel Xeon).", "melt and quench of the film with PET-MAD, 16 runs (119 atoms): 692 to 2,290 s each on 4 vCPUs (AMD EPYC, Intel Xeon).", "relaxation of the sheet on the film with PET-MAD and D3, 16 runs (155 atoms): 461 to 688 s each on 4 vCPUs (AMD EPYC).", "r²SCAN+rVV10 relaxation of the stack in our DFT code, 16 runs (155 atoms): 71 to 231 s each on 16 vCPUs (AMD EPYC, Intel Xeon)."]}